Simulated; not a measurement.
{"formula": "Zr2MoGe6", "space_group": "C222", "property": "relaxed structure and formation energy", "method": {"name": "r²SCAN", "program": "dft", "known_error": "On alloys and other crystals with few anions or none in our tests, it missed measured formation enthalpies by 0.05 eV per atom and volumes by 1.5% on average. Its competing phases and elements may have used any of our builds. Put on one zero, their energies agreed within 0.13 meV per atom in nine of ten, but about one magnetic run in fifty ended in another state."}, "notes": ["A learned potential took the relaxation's first steps, and DFT finished it. No distortion of lower symmetry was looked for, except any that an order of spins or orbitals brings, so the crystal may be unstable against one.", "The hull is built from a list of measured and predicted phases of these elements, in the same method. Most of those were relaxed by a learned potential and then loosely by DFT, which in a few left the potential's cell as it was.", "In our tests the cohesive energies of 22 transition metals missed by 0.4 eV per atom on average, and a compound carries its elements' errors in proportion.", "The states at the Fermi level are averaged over about 0.1 eV.", "A label such as Ge1 counts that element's sites, in the structure's order.", "The formation energy is relative to ω-Zr (lower in r²SCAN than its usual form), bcc Mo and diamond Ge.", "Our list of phases has no other structure of this formula, so none was compared."], "values": {"formation_energy_eV_per_atom": -0.363, "energy_above_hull_meV_per_atom": 102, "cohesive_energy_eV_per_atom": 4.84, "band_gap_eV": 0.0, "states_at_fermi_level_per_eV_per_atom": 0.24, "unenhanced_sommerfeld_coefficient_mJ_per_K2_per_mol_of_atoms": 0.56, "density_g_per_cm3": 7.75, "volume_Å3_per_atom": 16.99, "magnetic_order": "none", "dimensions_of_bonding": 3, "is_polar": false, "nearest_neighbours_Å": {"Ge–Ge": 2.66, "Mo–Ge": 2.67, "Zr–Ge": 2.73}, "neighbours": {"Zr": "10 Ge at 2.73 to 2.97 Å, 2 Zr at 3.39 Å and 2 Mo at 3.43 Å", "Mo": "10 Ge (4 at 2.67, 4 at 2.92 and 2 at 2.93 Å) and 4 Zr at 3.43 Å", "Ge1": "5 Ge (2 at 2.66, 2 at 2.91 and 1 at 2.95 Å), 2 Zr at 2.73 Å and 3 Mo (2 at 2.92 and 1 at 2.93 Å)", "Ge2": "5 Ge at 2.66 to 3.01 Å, 1 Mo at 2.67 Å and 4 Zr (1 at 2.79, 2 at 2.90 and 1 at 2.97 Å)"}, "lowest_mixture_of_other_formulas": [{"formula": "ZrGe2", "space_group": "Cmcm", "share_of_atoms": 0.667, "formation_energy_eV_per_atom": -0.625, "structure_is_from": "the Materials Project"}, {"formula": "MoGe2", "space_group": "Pnma", "share_of_atoms": 0.333, "formation_energy_eV_per_atom": -0.144, "structure_is_from": "the Materials Project"}], "energy_above_that_mixture_meV_per_atom": 102}, "structure": {"cell": {"a": 5.036, "b": 8.809, "c": 6.894}, "sites": [["Zr", "4k", 0.25, 0.25, 0.6641], ["Mo", "2a", 0, 0, 0], ["Ge", "4g", 0, 0.3325, 0], ["Ge", "8l", 0.2424, 0.4207, 0.3233]], "relaxed_in": "r²SCAN", "before_relaxation": {"source": "a calculated one from the Alexandria database", "space_group": "C222", "cell": {"a": 5.068, "b": 8.839, "c": 6.95}, "sites": [["Zr", "4k", 0.25, 0.25, 0.6637], ["Mo", "2a", 0, 0, 0], ["Ge", "4g", 0, 0.3319, 0], ["Ge", "8l", 0.2444, 0.4203, 0.324]]}}, "notes_on_the_results": {"notes": ["No lower state came from starting with parallel or opposed spins.", "Its electrons could fill whole bands, but these overlap the next by at least 1.44 eV."]}, "run_times": {"relaxation_and_ground_state": ["The learned potential PET-MAD, first guess at the structure, which DFT may not use (9 atoms): 14 s on 4 vCPUs (AMD EPYC).", "r²SCAN single point, 9 runs (9 atoms): from 17 s (240 k-points, light settings) to 49 s (600 k-points) on 4 vCPUs (Intel Xeon), summing to 4.2 min.", "r²SCAN single point, 4 runs (18 atoms, spin-polarised, light settings): from 20 s (120 k-points) to 36 s (128 k-points) on 16 vCPUs (Intel Xeon), summing to 1.9 min.", "r²SCAN relaxation, 2 runs (9 atoms): 16 s (240 k-points, 6 steps) and 29 s (600 k-points, 4 steps) on 16 vCPUs (Intel Xeon).", "r²SCAN single point with band energies (9 atoms, 320 k-points, bands at 262 k-points): 31 s on 16 vCPUs (Intel Xeon).", "Together these used 69 vCPU-minutes."]}}